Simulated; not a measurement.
{"formula": "SrYCuSe2S", "space_group": "Cmcm", "property": "surface energy and band edges", "of": {"face": "(0 1 1)", "termination": "Cu, with Se at 0.55 Å beneath it as cut"}, "method": {"name": "r²SCAN on a slab, with HSE06 for the band edges that are marked so", "program": "dft", "known_error": "In our tests on ten faces, ionisation energies were on average 0.4 eV off in HSE06 and 0.8 in r²SCAN, and up to 1.1 and 1.7 too low (MgO), and seven faces' affinities 0.3 and 0.4 eV off on average, and up to 0.9 and 1.2; the surface energy is untested."}, "notes": ["The band edges are the crystal's own, and leave out the face's states in the gap.", "The cut isn't flat, but goes round some atoms.", "The cut breaks 8.8 Sr–Se (3.20 to 3.51 Å), 2.9 Cu–Se (2.45 Å) and 2.9 Y–S (2.75 Å) bonds per nm², besides 5.9 Y–Cu (3.29 Å) contacts, for the two new faces together.", "The slab is bare and stoichiometric. A learned potential (PET-OMat) chose its cut and starting positions, from which r²SCAN relaxed it, with its middle held. A reconstruction may have been missed.", "The remaining notes are on the crystal's structure and ground state.", "r²SCAN puts Cu's and Ag's filled d levels too high, so such a compound's gap is typically 0.6 to 1.1 eV too narrow, and can close."], "structure": {"cell": {"a": 4.041, "b": 13.399, "c": 10.32}, "sites": [["Sr", "4c", 0, 0.2613, 0.25], ["Y", "4a", 0, 0, 0], ["Cu", "4c", 0, 0.5253, 0.25], ["Se", "8f", 0, 0.3586, 0.5661], ["S", "4c", 0, 0.9294, 0.25]], "relaxed_in": "r²SCAN", "starting_structure": "a calculated one from the Open Quantum Materials Database", "slab": {"atoms": 60, "thickness_A": 20.4, "surface_cell": {"a": 4.04, "b": 16.91, "gamma": 90.0}}}, "values": {"surface_energy_J_per_m2": 0.52, "ionisation_energy_eV": 5.45, "electron_affinity_eV": 4.09, "ionisation_energy_hse06_eV": 5.97, "electron_affinity_hse06_eV": 4.01, "gap_at_face_eV": 0.84, "filled_surface_states_above_valence_top_eV": 0.52, "tensile_surface_stress_averaged_over_directions_N_per_m": 1.0, "outer_atoms_move_out_from_slab_middle_A": {"Cu": -0.36}}, "ground_state": {"method": "r²SCAN", "program": "dft", "energy_above_hull_meV_per_atom": 0, "magnetic_order": "none"}, "run_times": {"this_property": ["The learned potential PET-OMat, first guess at the structure, which DFT may not use (12 atoms): 9 s on 4 vCPUs (Intel Xeon).", "The learned potential PET-OMat, screening and relaxations of candidate slabs, 3 runs (at most 128 atoms): from 43 s (1 face) to 4.3 min (13 faces) on 16 vCPUs (AMD EPYC), summing to 5.9 min.", "r²SCAN relaxation in a fixed cell, 6 runs (cell with vacuum): from 23 s (48 atoms, 4 k-points, 4 steps) to 1.8 min (72 atoms, 8 k-points, 6 steps) on 16 vCPUs (AMD EPYC), summing to 4.9 min.", "r²SCAN single point, 7 runs (cell with vacuum): from 18 s (48 atoms, 4 k-points) to 61 s (72 atoms, 10 k-points) on 16 vCPUs (AMD EPYC), summing to 4.2 min.", "r²SCAN single point, 6 runs: from 14 s (12 atoms, 54 k-points) to 42 s (48 atoms, 3 k-points, cell with vacuum) on 4 vCPUs, summing to 2.9 min.", "r²SCAN single point with band energies, 3 runs (cell with vacuum): from 97 s (72 atoms, 6 k-points, bands at 12 k-points) to 3.5 min (72 atoms, 10 k-points, bands at 21 k-points) on 16 vCPUs (AMD EPYC), summing to 7.0 min.", "r²SCAN single point with band energies, 2 runs (12 atoms, bands at 1 k-point): 9 s (24 k-points) and 13 s (81 k-points) on 4 vCPUs (Intel Xeon).", "HSE06 single point with band energies (12 atoms, 81 k-points, bands at 3 k-points): 17 s on 16 vCPUs (AMD EPYC).", "HSE06 single point, 3 runs (cell with vacuum): from 96 s (48 atoms, 3 k-points) to 2.9 min (48 atoms, 4 k-points) on 16 vCPUs, summing to 6.5 min.", "Together these used 7.9 vCPU-hours.", "These runs were for 3 cuts of its faces together."]}}